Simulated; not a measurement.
{"formula": "Ba5InTe6", "space_group": "C2/m", "property": "electric field gradients and quadrupole couplings", "method": {"name": "r²SCAN+rVV10", "program": "dft", "known_error": "In our tests on 74 crystals, none a known magnet or with a U, 83 quadrupole couplings lay typically 10% from the measured ones, but small ones can be far off, and in four salts with nearly degenerate d orbitals Fe's Mössbauer splittings were mostly 1.6 to 3 times too large."}, "notes": ["The gradients are for atoms at rest. Vzz is the tensor's principal value of largest size. A coupling is the size of eQVzz/h, for the isotope's tabulated quadrupole moment Q (Stone, IAEA, INDC(NDS)-0833, 2021). A site's number counts its element's sites in the structure's order.", "Spin–orbit coupling is left out, which can move the gradients at and beside In and Te. In our tests it moved some heavy elements' by next to nothing, and Bi's in Bi₂Se₃ by over half.", "The gradients are those of the magnetic state, whose order, uneven filling of the orbitals or slight distortion can give a site a gradient or an asymmetry that the structure's symmetry forbids. Where it makes a site's atoms differ, the largest is given. An NQR line leaves out the hyperfine field of that order, which would split it.", "The remaining notes are on the crystal's structure and ground state.", "r²SCAN+rVV10 can choose the wrong magnetic order, or give one to a crystal that really has none."], "caution": "The crystal's structure or ground state is in some doubt; see the notes after the results.", "structure": {"cell": {"a": 8.466, "b": 14.666, "c": 8.469, "beta": 109.49}, "sites": [["Ba", "2a", 0, 0, 0], ["Ba", "4g", 0, 0.3312, 0], ["Ba", "4h", 0, 0.1661, 0.5], ["In", "2d", 0, 0.5, 0.5], ["Te", "4i", 0.2628, 0, 0.7423], ["Te", "8j", 0.2396, 0.3408, 0.7408]], "relaxed_in": "r²SCAN+rVV10", "starting_structure": "a calculated one from the Alexandria database"}, "values": {"sites": {"Ba1": {"Vzz_1e21_V_per_m2": 5.42, "asymmetry": 0.51, "isotope": "137Ba", "quadrupole_coupling_size_MHz": 31.0, "highest_NQR_line_MHz": 16.1}, "Ba2": {"Vzz_1e21_V_per_m2": -2.78, "asymmetry": 0.33, "isotope": "137Ba", "quadrupole_coupling_size_MHz": 15.8, "highest_NQR_line_MHz": 8.06}, "Ba3": {"Vzz_1e21_V_per_m2": 1.17, "asymmetry": 0.08, "isotope": "137Ba", "quadrupole_coupling_size_MHz": 6.7, "highest_NQR_line_MHz": 3.35}, "In": {"Vzz_1e21_V_per_m2": -0.087, "asymmetry": 0.47, "Vzz_axis": "towards a neighbouring Te", "isotope": "115In", "quadrupole_coupling_size_MHz": 1.62, "highest_NQR_line_MHz": 0.266}, "Te1": {"Vzz_1e21_V_per_m2": 17.4, "asymmetry": 0.12}, "Te2": {"Vzz_1e21_V_per_m2": 17.0, "asymmetry": 0.06}}}, "ground_state": {"method": "r²SCAN+rVV10", "program": "dft", "energy_above_hull_meV_per_atom": 92, "magnetic_order": "antiferromagnetic"}, "notes_on_the_results": {"notes": ["By Löwdin's projections, In's p orbital along the axis of Vzz holds 0.45 electrons, and the two across it 0.45 each on average. These counts move charge from anions to cations, so they compare only between sites with like neighbours, and to about 0.03 electron. In our tests an imbalance of under 0.2 electron followed the gradient poorly.", "The remaining notes are on the crystal's structure and ground state.", "The ground state's band edges weren't searched for again with spin–orbit coupling, so its gap with that may be too wide.", "In r²SCAN+rVV10, a gap as narrow as this crystal's is often half the real one, or less."]}, "run_times": {"this_property": ["r²SCAN+rVV10 single point with electric field gradients (24 atoms, 96 k-points, spin-polarised): 2.1 min on 16 vCPUs (AMD EPYC).", "r²SCAN+rVV10 single point (24 atoms, 96 k-points, spin-polarised): 3.2 min on 16 vCPUs (AMD EPYC).", "Together these used 84 vCPU-minutes."]}}